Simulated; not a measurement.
{"formula": "BaSc3(BO3)4", "space_group": "R32", "property": "Bader charges", "method": {"name": "r²SCAN, with Bader's analysis of the density", "program": "our DFT code", "known_error": "In our tests on over 100 crystals, our DFT code's and VASP's mean charges of an element differed by 0.01 e in the median, and by about 0.3 e at most, in perchlorates, where our DFT code's match a calculation with all the electrons."}, "notes": ["Sites are numbered by element in the order of the structure's list, and are given only where an element's atoms differ by 0.05 e or more.", "A Bader charge is not an oxidation state: in a salt it's usually smaller, and in an alloy it also counts how the atoms share the space.", "Our own script averages the atoms' charges, and gives any maximum of the density on a bond between two like atoms of a non-metal or metalloid to those atoms.", "Electrons between the atoms, as in an electride, count as an atom's unless the density has a maximum there.", "The remaining notes are on the crystal's structure and ground state.", "Without a U, r²SCAN can turn an insulating oxide or halide with moments into a metal.", "r²SCAN can give a metal moments that are too large, or that the real one lacks, and can choose the wrong order."], "caution": "The crystal's structure or ground state is in some doubt; see the notes after the results.", "structure": {"cell": {"a": 9.891, "c": 8.246}, "sites": [["Ba", "3a", 0, 0, 0], ["Sc", "9d", 0.5541, 0, 0], ["B", "3b", 0, 0, 0.5], ["B", "9e", 0.4439, 0, 0.5], ["O", "9e", 0.5842, 0, 0.5], ["O", "9e", 0.8604, 0, 0.5], ["O", "18f", 0.0251, 0.2234, 0.196]], "relaxed_in": "r²SCAN", "starting_structure": "a calculated one from the Alexandria database"}, "values": {"mean_charges_e": {"Ba": 1.64, "Sc": 2.18, "B": 2.42, "O": -1.49}, "charges_of_unlike_sites_e": {"O1": -1.53, "O2": -1.48, "O3": -1.47}, "mean_basin_volumes_Å3": {"Ba": 22.3, "Sc": 8.5, "B": 1.5, "O": 14.9}}, "ground_state": {"method": "r²SCAN", "program": "our DFT code", "energy_above_hull_meV_per_atom": 48, "magnetic_order": "ferromagnetic", "kind_of_order_is_decided_in_this_method": false}, "notes_on_the_results": {"notes": ["The remaining notes are on the crystal's structure and ground state.", "The magnetic order is undecided, since no order with opposed spins was tried.", "The ground state's Fermi level lies about 0.4 eV below a gap of about 4.6 eV, with 1 hole between them for every 20 atoms. A functional without exact exchange, or a high symmetry, can spread out a carrier that the real crystal traps."]}, "run_times": {"this_property": ["Our DFT code, r²SCAN single point with Bader charges (20 atoms, 448 k-points, spin-polarised): 46 s on 16 vCPUs (AMD EPYC)."]}}